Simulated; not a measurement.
{"formula": "ScZrRu", "space_group": "Cmcm", "property": "plasma frequency and Fermi velocity", "method": {"name": "r²SCAN", "program": "The DFT code and BoltzTraP2 26.3.1", "known_error": "In our tests on 28 metals, its plasma frequencies missed the measured ones by 13% in the median and were mostly too high, most of all in the magnets Fe and FeSn, at 1.7 and 2.6 times the measured."}, "notes": ["BoltzTraP2 interpolated the bands from 2100 irreducible k-points. The sums over the Fermi surface are at 300 K, without spin–orbit coupling. The plasma frequency is Drude's, unscreened. All electrons are taken to have one mean free path λ, which isn't calculated. Correlations that make electrons heavier are left out."], "values": {"plasma_frequency_eV": 4.06, "rms_fermi_velocity_1e5_m_per_s": 4.27, "resistivity_times_mean_free_path_1e-16_ohm_m2": 13.7, "lowest_plasma_frequency_eV": 3.56, "highest_plasma_frequency_eV": 4.42, "resistivity_times_mean_free_path_along_best_axis_1e-16_ohm_m2": 11.7, "resistivity_times_mean_free_path_along_worst_axis_1e-16_ohm_m2": 18.6}, "structure": {"cell": {"a": 3.322, "b": 14.212, "c": 4.852}, "sites": [["Sc", "4c", 0, 0.0729, 0.25], ["Zr", "4c", 0, 0.7776, 0.25], ["Ru", "4c", 0, 0.4204, 0.25]], "relaxed_in": "r²SCAN", "starting_structure": "a calculated one from the Alexandria database"}, "ground_state": {"method": "r²SCAN", "program": "dft", "energy_above_hull_meV_per_atom": 37, "magnetic_order": "none"}, "notes_on_the_results": {"notes": ["The plasma frequency is 4.42 eV along c, 4.16 along a and 3.56 along b, with a root mean square of 4.06. On their own k-mesh, these sums have 0.66 states per eV and atom at the Fermi level.", "The resistivity times λ is 11.7 × 10⁻¹⁶ Ω m² along c, 12.4 along a and 18.6 along b, with a harmonic mean of 13.7."]}, "run_times": {"this_property": ["r²SCAN single point with band energies (6 atoms, 360 k-points, bands at 136 k-points): 15 s on 4 vCPUs (AMD EPYC).", "r²SCAN single point with band energies, 7 runs (6 atoms, 360 k-points): from 7 s (bands at 307 k-points) to 15 s (bands at 1,050 k-points) on 16 vCPUs (AMD EPYC), summing to 68 s.", "BoltzTraP2, band interpolation and Boltzmann transport, 4 runs (6 atoms): from 5 s (7 bands, 307 irreducible k-points) to 37 s (7 bands, 2,100 irreducible k-points) on 4 vCPUs, summing to 56 s.", "Together these used 23 vCPU-minutes."]}}